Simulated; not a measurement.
{"formula": "C16H10CoN12", "space_group": "C2/m", "property": "relaxed structure and formation energy", "method": {"name": "r²SCAN+rVV10", "program": "dft", "known_error": "On molecular and organic crystals with hydrogen in our tests, none with a Hubbard U, it put 14 formation energies 0.1 eV per atom below their measured enthalpies, and made volumes 5% too small, on average. Its competing phases and elements may have used one too. Put on one zero, their energies agreed within 0.13 meV per atom in nine of ten, but about one magnetic run in fifty ended in another state."}, "notes": ["The hull is built from a list of measured and predicted phases of these elements, in the same method. Most of those were relaxed by a learned potential and then loosely by DFT, which in a few left the potential's cell as it was.", "In our tests the cohesive energies of 22 transition metals missed by 0.4 eV per atom on average, and a compound carries its elements' errors in proportion.", "The formation energy leaves out zero-point energy, which matters with so much hydrogen, and in our tests those of compounds rich in N–H bonds lay 0.06 to 0.19 eV per atom below their measured enthalpies.", "An organic compound can lie far above the hull and still keep, since its bonds change only over high barriers.", "The groups are judged by their atoms' distances, and leave out bonds to metals.", "A label such as C1 counts that element's sites, in the structure's order.", "The formation energy is relative to ferromagnetic fcc Co (lower in r²SCAN+rVV10 than its usual form), graphite, N₂ molecules and H₂ molecules.", "Our list of phases has no other structure of this formula, so none was compared.", "Its gap is called direct or indirect in the zone of the magnetic cell, which is twice as large as the crystal's primitive cell and folds its bands.", "Without a U, the gap in r²SCAN+rVV10 of a compound with moments on an open d shell can be several times too narrow.", "r²SCAN+rVV10 can choose the wrong magnetic order, or give one to a crystal that really has none."], "values": {"formation_energy_eV_per_atom": 0.133, "energy_above_hull_meV_per_atom": 283, "cohesive_energy_eV_per_atom": 5.23, "band_gap_eV": 1.53, "gap_is_direct": true, "least_direct_gap_eV": 1.53, "density_g_per_cm3": 1.64, "volume_Å3_per_atom": 11.16, "magnetic_order": "antiferromagnetic", "kind_of_order_is_decided_in_this_method": true, "net_moment_μB_per_formula_unit": 0.0, "covalent_groups_of_non_metals_per_formula_unit": {"C6H5N3": 2, "C2N3": 2}, "dimensions_of_bonding": 1, "is_polar": false, "nearest_neighbours_Å": {"N–H": 1.03, "C–H": 1.08, "C–N": 1.16, "N–N": 1.3, "Co–N": 2.07}, "neighbours": {"Co": "6 N (4 at 2.07 and 2 at 2.14 Å) [CoN₆ octahedron]", "C1, C3, C5 and C6": "1 H at 1.08 Å and 2 C at 1.38 to 1.41 Å (C–C–C 116 to 122°)", "C2 and C4": "1 N at 1.36 to 1.37 Å and 2 C at 1.40 Å", "C7": "2 N at 1.16 and 1.31 Å (177° apart)", "N1": "1 N at 1.30 Å, 1 C at 1.37 Å (N–N–C 109°) and 1 Co at 2.14 Å", "N2": "2 N at 1.30 and 1.33 Å (108° apart)", "N3": "1 H at 1.03 Å, 1 N at 1.33 Å and 1 C at 1.36 Å (N–N–C 111°)", "N4": "2 C at 1.31 Å (116° apart)", "N5": "1 C at 1.16 Å and 1 Co at 2.07 Å (C–N–Co 162°)", "H1, H2, H3 and H5": "1 C at 1.08 Å", "H4": "1 N at 1.03 Å, facing 1 N at 1.90 Å (N–H···N 176°)"}, "lowest_mixture_of_other_formulas": [{"formula": "C3H6N6", "space_group": "P2_1/c", "share_of_atoms": 0.641, "formation_energy_eV_per_atom": -0.23}, {"formula": "C", "share_of_atoms": 0.282}, {"formula": "N2", "space_group": "P4_2/mnm", "share_of_atoms": 0.051, "formation_energy_eV_per_atom": -0.047, "structure_is_from": "the Materials Project"}, {"formula": "Co", "share_of_atoms": 0.026}], "energy_above_that_mixture_meV_per_atom": 283}, "measured": ["Measured at an unlisted temperature: a = 17.259 Å, b = 7.249 Å, c = 8.030 Å and β = 114.00° (Acta Crystallographica E, 2004; COD 2204342). The relaxed volume is 5.2% smaller. In the measured cell, the relaxed fractional coordinates put every atom but H within 0.19 Å of its measured place, and every H within 0.37 Å. A measured place of H is often rough, above all where it was found with X-rays, which hardly see H and put it too near the atom that it is bonded to.", "Measured: volume 11.77 Å³/atom (293 K, diffraction)."], "structure": {"cell": {"a": 16.987, "b": 7.157, "c": 7.893, "beta": 114.91}, "sites": [["Co", "2a", 0, 0, 0], ["C", "4i", 0.1243, 0, 0.5132], ["C", "4i", 0.1651, 0, 0.3919], ["C", "4i", 0.1774, 0, 0.7021], ["C", "4i", 0.256, 0, 0.4617], ["C", "4i", 0.2687, 0, 0.7702], ["C", "4i", 0.3102, 0, 0.6527], ["C", "8j", 0.0458, 0.345, 0.8012], ["N", "4i", 0.1326, 0, 0.2006], ["N", "4i", 0.1968, 0, 0.1513], ["N", "4i", 0.2708, 0, 0.3054], ["N", "4i", 0.4315, 0, 0.2531], ["N", "8j", 0.0274, 0.2027, 0.8461], ["H", "4i", 0.0543, 0, 0.4592], ["H", "4i", 0.1494, 0, 0.8025], ["H", "4i", 0.3068, 0, 0.92], ["H", "4i", 0.3285, 0, 0.2929], ["H", "4i", 0.3802, 0, 0.7055]], "relaxed_in": "r²SCAN+rVV10", "before_relaxation": {"source": "a measured one from the Crystallography Open Database", "space_group": "C2/m", "cell": {"a": 17.259, "b": 7.249, "c": 8.03, "beta": 114}, "sites": [["Co", "2a", 0, 0, 0], ["C", "4i", 0.1273, 0, 0.5087], ["C", "4i", 0.1658, 0, 0.3844], ["C", "4i", 0.1807, 0, 0.6899], ["C", "4i", 0.2531, 0, 0.4438], ["C", "4i", 0.2694, 0, 0.7482], ["C", "4i", 0.3075, 0, 0.6279], ["C", "8j", 0.0474, 0.3456, 0.8077], ["N", "4i", 0.1306, 0, 0.1942], ["N", "4i", 0.1927, 0, 0.1395], ["N", "4i", 0.2657, 0, 0.2872], ["N", "4i", 0.4271, 0, 0.2424], ["N", "8j", 0.0278, 0.2062, 0.847], ["H", "4i", 0.0687, 0, 0.4699], ["H", "4i", 0.1577, 0, 0.7765], ["H", "4i", 0.3034, 0, 0.8726], ["H", "4i", 0.3148, 0, 0.2839], ["H", "4i", 0.3661, 0, 0.6671]]}}, "notes_on_the_results": {"notes": ["DFT reaches this structure both by itself and after a learned potential has taken the relaxation's first steps. No distortion of lower symmetry was looked for, except any that an order of spins or orbitals brings, so the crystal may be unstable against one.", "Its volume ends 5% smaller than in the measured structure from which it began. The calculation leaves out thermal and zero-point expansion.", "The strongest bonds, judged by their lengths, form chains, and the shortest contact between those is N–H at 1.90 Å. Between atoms other than H it is N–N at 2.93 Å.", "The spins lie 7.2 Å or more apart and hardly couple, so they would be paramagnetic at all but the lowest temperatures."]}, "run_times": {"relaxation_and_ground_state": ["The learned potential PET-OMat, first guess at the structure, which DFT may not use (39 atoms): 16 s on 4 vCPUs (Intel Xeon).", "r²SCAN+rVV10 single point, 11 runs (spin-polarised): from 6 s (39 atoms, 16 k-points, light settings) to 14 s (39 atoms, 30 k-points, light settings) on 16 vCPUs (AMD EPYC), summing to 2.0 min.", "r²SCAN+rVV10 single point (39 atoms, 16 k-points, light settings): 14 s on 4 vCPUs (AMD EPYC).", "r²SCAN+rVV10 relaxation, 7 runs (spin-polarised): from 16 s (39 atoms, 48 k-points, 2 steps) to 80 s (78 atoms, 64 k-points, 2 steps) on 16 vCPUs (AMD EPYC), summing to 4.3 min.", "r²SCAN+rVV10 single point with band energies, 2 runs (78 atoms, 64 k-points, spin-polarised): 79 s (bands at 14 k-points) and 1.9 min (bands at 36 k-points) on 16 vCPUs (AMD EPYC).", "Together these used 2.6 vCPU-hours."]}}